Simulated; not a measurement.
{"formula": "Pu2TeF4", "space_group": "R-3m", "property": "electric field gradients and quadrupole couplings", "method": {"name": "r²SCAN+U (U = 1 eV on Pu)", "program": "dft", "known_error": "In our tests on 74 crystals, none a known magnet or with a U, 83 quadrupole couplings lay typically 10% from the measured ones, but small ones can be far off, and in four salts with nearly degenerate d orbitals Fe's Mössbauer splittings were mostly 1.6 to 3 times too large."}, "notes": ["The gradients are for atoms at rest. Vzz is the tensor's principal value of largest size. A site's number counts its element's sites in the structure's order.", "Spin–orbit coupling is left out, which can move the gradients at and beside Pu and Te. In our tests it moved some heavy elements' by next to nothing, and Bi's in Bi₂Se₃ by over half.", "The gradients are those of the magnetic state, whose order, uneven filling of the orbitals or slight distortion can give a site a gradient or an asymmetry that the structure's symmetry forbids. Where it makes a site's atoms differ, the largest is given.", "The remaining notes are on the crystal's structure and ground state.", "r²SCAN+U can choose the wrong magnetic order, or give one to a crystal that really has none."], "caution": "The crystal's structure or ground state is in some doubt; see the notes after the results.", "values": {"sites": {"Pu": {"Vzz_1e21_V_per_m2": null}, "Te": {"Vzz_1e21_V_per_m2": 6.27, "asymmetry": 0.0}, "F1": {"Vzz_1e21_V_per_m2": 2.22, "asymmetry": 0.0, "Vzz_axis": "along c (towards a neighbouring Pu)"}, "F2": {"Vzz_1e21_V_per_m2": -4.14, "asymmetry": 0.0, "Vzz_axis": "along c"}}}, "structure": {"cell": {"a": 4.168, "c": 24.002}, "sites": [["Pu", "6c", 0, 0, 0.2386], ["Te", "3a", 0, 0, 0], ["F", "6c", 0, 0, 0.1398], ["F", "6c", 0, 0, 0.4364]], "relaxed_in": "r²SCAN+U (U = 1 eV on Pu)", "starting_structure": "a calculated one from the Alexandria database"}, "ground_state": {"method": "r²SCAN+U", "program": "dft", "energy_above_hull_meV_per_atom": 8, "magnetic_order": "antiferromagnetic", "kind_of_order_is_decided_in_this_method": false}, "notes_on_the_results": {"notes": ["In 10²¹ V/m², Vzz comes out as +1.8 (asymmetry 0.00) at Pu. That isn't given as a value, since the f shell may be partly filled, and this calculation can't be relied on for which of its orbitals are filled.", "By Löwdin's projections, F1's p orbital along the axis of Vzz holds 1.83 electrons, and the two across it 1.86 each on average; F2's p orbital along the axis of Vzz holds 1.89 electrons, and the two across it 1.83 each on average. These counts move charge from anions to cations, so they compare only between sites with like neighbours, and to about 0.03 electron. In our tests an imbalance of under 0.2 electron followed the gradient poorly.", "The remaining notes are on the crystal's structure and ground state.", "The ground state's moments on plutonium are the spins alone, without the orbital moments that spin–orbit coupling brings. The real moments on plutonium, and their order, may be quite different, or they may vanish.", "The magnetic order is undecided, since the lowest states are too close to rank with confidence.", "The gap depends on the order: in r²SCAN+U and on the same k-points, another state, with a net moment of 10.0 μB per formula unit, has a gap that is 0.38 eV narrower.", "The electrons with a U may settle in several states, and this is the lowest that a search found in this cell."]}, "run_times": {"this_property": ["r²SCAN+U single point with electric field gradients (14 atoms, 196 k-points, spin-polarised): 32 s on 16 vCPUs (Intel Xeon).", "r²SCAN+U single point (14 atoms, 196 k-points, spin-polarised): 20 s on 16 vCPUs (Intel Xeon).", "Together these used 14 vCPU-minutes."]}}